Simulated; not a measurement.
{"formula": "AgCd2GaS4", "space_group": "Pmn2_1", "property": "relaxed structure and ground state", "method": {"name": "PBE", "program": "VASP 6.6.1", "in_general": "The crystal is relaxed with density functional theory in VASP, a plane-wave PAW code, using PBE, a GGA functional, with spin. DFT starts from a learned potential's guess (PET-MAD or PET-OMat) where that lies near the starting structure, and from the starting structure too where the guess goes far. A few collinear magnetic orders are tried wherever a moment survives, and the relaxation keeps the starting symmetry unless such an order lowers it. All this is at 0 K, for perfectly ordered crystals, without zero-point energy, spin–orbit coupling, a Hubbard U or long-range dispersion forces. VASP gives the energies, forces and stresses, and our own optimiser moves the atoms and the cell, with the stress corrected for the finite cutoff."}, "structure": {"cell": {"a": 8.235, "b": 7.004, "c": 6.69}, "sites": [["Ag", "2a", 0, 0.1579, 0], ["Cd", "4b", 0.2473, 0.3253, 0.4968], ["Ga", "2a", 0, 0.8234, 0.5003], ["S", "2a", 0, 0.135, 0.6157], ["S", "2a", 0, 0.8213, 0.1546], ["S", "4b", 0.2339, 0.6752, 0.6131]], "relaxed_in": "PBE", "starting_structure": "a measured one from the Crystallography Open Database", "before_relaxation": {"space_group": "Pmn2_1", "cell": {"a": 8.139, "b": 6.939, "c": 6.601}, "sites": [["Ag", "2a", 0, 0.161, 0], ["Cd", "4b", 0.2477, 0.3264, 0.4972], ["Ga", "2a", 0, 0.8257, 0.5002], ["S", "2a", 0, 0.1394, 0.6132], ["S", "2a", 0, 0.8222, 0.1461], ["S", "4b", 0.2357, 0.6725, 0.6132]]}}, "values": {"volume_Å3_per_atom": 24.12, "density_g_per_cm3": 4.57, "formation_energy_eV_per_atom": -0.584, "band_gap_eV": 1.02, "least_direct_gap_eV": 1.02, "magnetic_order": "none"}, "measured": ["Measured at an unlisted temperature: a = 8.139 Å, b = 6.939 Å and c = 6.601 Å (Pervukhina et al., Acta Crystallographica E, 2005; COD 2205826). The relaxed volume is 3.5% larger. In the measured cell, the relaxed fractional coordinates put every atom within 0.05 Å of its measured place."], "notes_on_the_results": {"notes": ["Relaxed AgCd₂GaS₄: space group Pmn2_1, 16 atoms in the primitive cell, 24.12 Å³ per atom, 4.57 g/cm³", "Neighbours: Ag has 4 S (1 at 2.57, 1 at 2.58 and 2 at 2.60 Å) [AgS₄ tetrahedron, angles 107 to 115°]. Cd has 4 S (1 at 2.55, 1 at 2.56 and 2 at 2.57 Å) [CdS₄ tetrahedron]. Ga has 4 S (3 at 2.31 and 1 at 2.32 Å) [GaS₄ tetrahedron]. S1 has 1 Ga at 2.32 Å, 2 Cd at 2.56 Å and 1 Ag at 2.58 Å. S2 has 1 Ga at 2.31 Å, 2 Cd at 2.55 Å and 1 Ag at 2.57 Å. S3 has 1 Ga at 2.31 Å, 2 Cd at 2.57 Å and 1 Ag at 2.60 Å. The shortest Ag–Cd distance is 3.97 Å.", "Formation energy: −0.584 eV per atom, from fcc Ag (space group Fm-3m), hcp Cd (space group P6_3/mmc), α-Ga (space group Cmce) and orthorhombic S₈ (space group Fddd).", "Magnetism: no moments survive from a start with parallel spins.", "Band gap (PBE): 1.02 eV, direct, at Γ."]}, "run_times": {"this_calculation": ["VASP, PBE single point, 2 runs (16 atoms): 92 s (54 k-points) and 93 s (3×3×3 k-mesh, spin-polarised, light settings) on 32 vCPUs.", "The learned potential PET-OMat, finite-difference Hessian to precondition DFT's relaxation (16 atoms): 9 s on 4 vCPUs (AMD EPYC).", "VASP, PBE relaxation (16 atoms, 3×3×3 k-mesh, 3 steps): 82 s on 32 vCPUs (AMD EPYC).", "VASP, PBE single point with band energies (16 atoms, 36 k-points, bands at 92 k-points): 4.2 min on 32 vCPUs (Intel Xeon).", "Together these used 4.6 vCPU-hours."]}}